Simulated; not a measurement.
{"formula": "Ba3FeIr2O9", "space_group": "P6_3/mmc", "property": "relaxed structure and formation energy", "method": {"name": "r²SCAN", "program": "Our DFT code, and our DFT code for spin–orbit coupling, in r²SCAN's locally collinear form", "known_error": "On oxides and halides in our tests, it missed measured formation enthalpies by 0.07 eV per atom and volumes by 1% on average. Its competing phases and elements may have used any of our builds. Put on one zero, their energies agreed within 0.13 meV per atom in nine of ten, but about one magnetic run in fifty ended in another state."}, "notes": ["A learned potential took the relaxation's first steps, and DFT finished it. No distortion of lower symmetry was looked for, except any that an order of spins or orbitals brings, so the crystal may be unstable against one.", "The values with spin–orbit coupling rest on a further run, with no atom moved and the spins started along c. All the others leave it out. In our tests on six compounds, our DFT code and VASP differed by 0.01 eV per atom on average in the coupling's effect on the formation energy.", "The hull is built from a list of measured and predicted phases of these elements, in the same method. Most of those were relaxed by a learned potential and then loosely by DFT, which in a few left the potential's cell as it was.", "In our tests the cohesive energies of 22 transition metals missed by 0.4 eV per atom on average, and a compound carries its elements' errors in proportion.", "The states at the Fermi level are averaged over about 0.1 eV.", "A label such as Ba1 counts that element's sites, in the structure's order.", "Our list of phases has no other structure of this formula, so none was compared.", "Without a U, r²SCAN can turn an insulating oxide or halide with moments into a metal.", "The magnetic orders were compared without spin–orbit coupling, which is strong on Ir, and can change which is lowest.", "r²SCAN can give a metal moments that are too large, or that the real one lacks, and can choose the wrong order."], "caution": "Some of these results are doubtful; see the notes after them.", "values": {"formation_energy_eV_per_atom": -2.001, "energy_above_hull_meV_per_atom": 0, "cohesive_energy_eV_per_atom": 5.37, "band_gap_eV": 0.0, "states_at_fermi_level_per_eV_per_atom": 0.24, "unenhanced_sommerfeld_coefficient_mJ_per_K2_per_mol_of_atoms": 0.57, "density_g_per_cm3": 8.14, "volume_Å3_per_atom": 13.55, "magnetic_order": "ferromagnetic", "kind_of_order_is_decided_in_this_method": true, "net_moment_μB_per_formula_unit": 8.0, "formation_energy_with_spin_orbit_eV_per_atom": -2.013, "band_gap_with_spin_orbit_eV": 0.0, "states_at_fermi_level_with_spin_orbit_per_eV_per_atom": 0.31, "dimensions_of_bonding": 3, "is_polar": false, "nearest_neighbours_Å": {"Ir–O": 1.97, "Fe–O": 2.02, "Ba–O": 2.87}, "neighbours": {"Ba1": "12 O (6 at 2.87 and 6 at 2.95 Å) [BaO₁₂ anticuboctahedron]", "Ba2": "12 O (6 at 2.87, 3 at 2.89 and 3 at 2.94 Å) [BaO₁₂ cuboctahedron]", "Fe": "6 O at 2.02 Å [FeO₆ octahedron]", "Ir": "6 O (3 at 1.97 and 3 at 2.03 Å) [IrO₆ octahedron, angles 81 to 93°]", "O1": "2 Ir at 2.03 Å (83° apart) and 4 Ba (2 at 2.87 and 2 at 2.94 Å)", "O2": "1 Ir at 1.97 Å, 1 Fe at 2.02 Å (Ir–O–Fe 179°) and 4 Ba (2 at 2.87, 1 at 2.89 and 1 at 2.95 Å)"}, "shortest_distances_of_other_pairs_Å": {"Ir–Ir": 2.68, "Ba–Ir": 3.45, "Ba–Fe": 3.54, "Fe–Ir": 3.99}, "lowest_mixture_of_other_formulas": [{"formula": "Ba2FeIrO6", "space_group": "P-3m1", "share_of_atoms": 0.667, "formation_energy_eV_per_atom": -2.078, "structure_is_by_analogy": true}, {"formula": "BaIrO3", "space_group": "Pnma", "share_of_atoms": 0.333, "formation_energy_eV_per_atom": -1.826, "structure_is_from": "our own calculations"}], "energy_above_that_mixture_meV_per_atom": -8}, "structure": {"cell": {"a": 5.738, "c": 14.255}, "sites": [["Ba", "2b", 0, 0, 0.25], ["Ba", "4f", "1/3", "2/3", 0.0872], ["Fe", "2a", 0, 0, 0], ["Ir", "4f", "1/3", "2/3", 0.6558], ["O", "6h", 0.514, 0.028, 0.25], ["O", "12k", 0.1681, 0.3362, 0.5798]], "relaxed_in": "r²SCAN", "before_relaxation": {"source": "a guess, made by putting other elements into another crystal's structure, and relaxing or resizing it with learned potentials", "space_group": "P6_3/mmc", "cell": {"a": 5.747, "c": 14.248}, "sites": [["Ba", "2b", 0, 0, 0.25], ["Ba", "4f", "1/3", "2/3", 0.0876], ["Fe", "2a", 0, 0, 0], ["Ir", "4f", "1/3", "2/3", 0.6556], ["O", "6h", 0.5133, 0.0266, 0.25], ["O", "12k", 0.1673, 0.3346, 0.5801]]}}, "notes_on_the_results": {"notes": ["Through its 12 O, Ba1 shares faces with 6 Ba, 2 Fe and 6 Ir, and corners with 12 Ba. Through its 12 O, Ba2 shares faces with 7 Ba, 3 Fe and 4 Ir, and corners with 9 Ba and 3 Ir. Through its 6 O, Fe shares faces with 8 Ba, and corners with 6 Ir. Through its 6 O, Ir shares faces with 7 Ba and 1 Ir, and corners with 3 Ba and 3 Fe.", "The formation energy is relative to bcc Ba, ferromagnetic bcc Fe, fcc Ir and O₂ molecules.", "The BaIrO₃ in the mixture lies 11 meV per atom below a measured form, which is in space group C2/m (COD 4124001).", "The relaxed crystal is itself among the listed phases, one built by analogy with a form of Ba₃CoIr₂O₉.", "The Ir ions lie on a symmetry axis and, by a rough count from the net moment, may have their d level partly filled. Uniform strains that split it led to no clearly lower state, but no run started from a Jahn–Teller distortion that alternates from ion to ion. So r²SCAN could have missed a gap that needs such a distortion, or an order of the orbitals or charges.", "With spin–orbit coupling, Ir's spin density can point many ways within each atom, and r²SCAN has no unique form for that. The run with it takes the locally collinear form, which follows the spin's direction at each point. The gap and Ir's spin can depend strongly on that choice, and on the code. The projected form, which is our DFT code's default and takes only the spin along one axis, tends to give narrower gaps, and the multicollinear form wider ones. None is known to be the most accurate. We haven't tested this form's energies or densities of states against another code."]}, "run_times": {"relaxation_and_ground_state": ["The learned potential PET-OMat, first guess at the structure, which DFT may not use (30 atoms): 10 s on 4 vCPUs (AMD EPYC).", "Our DFT code, r²SCAN single point, 5 runs (30 atoms): from 27 s (50 k-points, light settings) to 44 s (50 k-points, spin-polarised, light settings) on 4 vCPUs (Intel Xeon), summing to 3.2 min.", "Our DFT code, r²SCAN single point, 18 runs (spin-polarised): from 18 s (30 atoms, 96 k-points, light settings) to 8.1 min (120 atoms, 144 k-points) on 16 vCPUs (Intel Xeon), summing to 26 min.", "Our DFT code, r²SCAN relaxation, 4 runs (spin-polarised): from 49 s (60 atoms, 48 k-points, 5 steps) to 2.9 min (120 atoms, 24 k-points, 5 steps) on 16 vCPUs (Intel Xeon), summing to 6.2 min.", "Our DFT code, r²SCAN single point with band energies, 2 runs (30 atoms, 576 k-points, spin-polarised): 72 s (bands at 5 k-points) and 1.9 min (bands at 71 k-points) on 16 vCPUs (Intel Xeon).", "Our DFT code, r²SCAN single point (30 atoms, 50 k-points, with the density of states on a finer mesh, spin-polarised): 89 s on 16 vCPUs (Intel Xeon).", "Our DFT code, r²SCAN+SOC single point (30 atoms, 50 k-points, with the density of states on a finer mesh): 4.5 min on 16 vCPUs (Intel Xeon).", "Together these used 11 vCPU-hours."]}}